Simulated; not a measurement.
{"formula": "NiMnPdS4", "space_group": "Imma", "property": "magnetic ground state among collinear orders", "method": {"name": "r²SCAN", "program": "dft", "known_error": "On metals of V to Ni other than oxides and halides in our tests, it told rightly whether a magnet has a net moment or is an antiferromagnet in 82 of 96, made strong magnets' net moments 14% too large on average, and gave moments to 13 of 22 that have no magnetic order. Its competing phases and elements may have used any of our builds. Put on one zero, their energies agreed within 0.13 meV per atom in nine of ten, but about one magnetic run in fifty ended in another state."}, "notes": ["The moments are spins alone, and a site's is that within a sphere whose radius is about 0.4 of its atom's shortest bond.", "A label such as S1 counts that element's sites, in the structure's order.", "Moments that are too large can reverse the polarisation's sign, as they do in iron.", "In our tests r²SCAN made most magnetic metals' net moments too large, a few by over half. A weak moment can be several times too large, and even a large one may not be real.", "Without a U, r²SCAN can turn an insulating sulfide or selenide with moments into a metal, as r²SCAN did GaV₄S₈ in our tests, though most such metals had no gap in HSE06 either."], "caution": "Some of these results are doubtful; see the notes after them.", "structure": {"cell": {"a": 6.891, "b": 6.976, "c": 9.71}, "sites": [["Ni", "4a", 0, 0, 0], ["Mn", "4c", 0.25, 0.25, 0.25], ["Pd", "4e", 0, 0.25, 0.6257], ["S", "8h", 0, 0.0217, 0.2347], ["S", "8i", 0.2233, 0.25, 0.0103]], "relaxed_in": "r²SCAN", "starting_structure": "a calculated one from the Alexandria database"}, "values": {"magnetic_order": "ferrimagnetic", "kind_of_order_is_decided_in_this_method": true, "net_moment_μB_per_formula_unit": 2.41, "magnetisation_T": 0.24, "site_moments_μB": {"Ni": -0.45, "Mn": 2.99, "Pd": -0.07, "S1": -0.06, "S2": -0.06}, "spin_polarisation_at_fermi_level_percent": -42, "list_of_orders": [{"order": "parallel spins on Mn with Ni opposed", "energy_meV_per_magnetic_atom": 0}, {"order": "spins opposed in none of the Mn–Mn pairs at 3.45 Å and half at 5.98 Å (0.5 μB on only half of the Ni)", "energy_meV_per_magnetic_atom": 16.1}, {"order": "spins opposed in none of the Mn–Mn pairs at 3.45 Å and all at 5.98 Å (0.3 μB on Ni)", "energy_meV_per_magnetic_atom": 35}, {"order": "spins opposed in half of the Mn–Mn pairs at 3.45 Å and half at 5.98 Å", "energy_meV_per_magnetic_atom": 37}, {"order": "spins opposed in all of the Mn–Mn pairs at 3.45 Å and all at 5.98 Å", "energy_meV_per_magnetic_atom": 61}]}, "ground_state": {"method": "r²SCAN", "program": "dft", "energy_above_hull_meV_per_atom": 73}, "notes_on_the_results": {"notes": ["By their coarse meshes of k-points, the list's energies can be several meV off.", "The polarisation is averaged over about 0.1 eV, and is negative since it favours the minority spin.", "This is the lowest state found from 13 collinear starts. The list's distances and energies, per Mn, are from rougher runs with fewer k-points, on the structure relaxed from parallel spins. With the two compared states relaxed and with the full k-points, the best other state whose large spins aren't parallel lies 6.7 meV per Mn higher. The list leaves out further states, from +40 up."]}}